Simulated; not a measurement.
{"formula": "Cd2Os(CN)6", "space_group": "P-31m", "property": "Seebeck coefficient against doping and temperature", "of": {"carriers": "electrons"}, "method": {"name": "Boltzmann equation at a constant relaxation time, on r²SCAN's bands with spin–orbit coupling", "program": "The DFT code and BoltzTraP2 26.3.1", "known_error": "In our only tests with gaps over 1 eV in r²SCAN, on three oxides and TiCoSb, whose gaps reach 2.2 eV, it fell short of all 14 measured coefficients, typically by a third."}, "notes": ["BoltzTraP2 interpolated the bands from 71 k-points that symmetry leaves distinct, and misses further points near the edges by about 1 meV.", "Each mass is that of one parabolic band with as many electrons and the same conductivity or Seebeck coefficient.", "The values without an axis are for grains of all orientations side by side.", "While one sign of carrier conducts, the coefficient depends on how the relaxation time changes with energy, and not on its length. The second set of values has scattering in proportion to the density of states, which in doped crystals missed measurements by more, nearly always falling short, and sometimes had the wrong sign.", "Doping only moves the Fermi level in the static crystal's bands, which is crude at 10²¹ per cm³. Phonon drag and polarons are left out, and whether the crystal can be so doped or so heated isn't calculated.", "The remaining notes are on the crystal's structure and ground state.", "The gap in r²SCAN is typically 20 to 30% too narrow, by our tests.", "With spin–orbit coupling a gap in r²SCAN is usually too narrow, so it needn't be nearer the real one than the gap without."], "structure": {"cell": {"a": 6.363, "c": 6.616}, "sites": [["Cd", "2c", "1/3", "2/3", 0], ["Os", "1b", 0, 0, 0.5], ["C", "6k", 0.2501, 0, 0.3153], ["N", "6k", 0.3864, 0, 0.1956]], "relaxed_in": "r²SCAN", "starting_structure": "a calculated one from the Open Quantum Materials Database"}, "values": {"net_doping_per_cm3": [1e+18, 1e+19, 1e+20, 1e+21], "seebeck_coefficient_microvolt_per_K": {"300 K": [-446, -253, -96, -71], "600 K": [-562, -367, -195, -110], "900 K": [-656, -460, -276, -139]}, "seebeck_coefficient_with_scattering_by_density_of_states_microvolt_per_K": {"300 K": [-391, -201, -55, 27], "600 K": [-482, -286, -106, 6], "900 K": [-547, -350, -162, -35]}, "seebeck_coefficient_by_axis_microvolt_per_K": {"a": {"300 K": [-447, -254, -96, -57], "600 K": [-557, -361, -186, -94], "900 K": [-643, -446, -260, -125]}, "c": {"300 K": [-444, -251, -95, -93], "600 K": [-575, -380, -215, -134], "900 K": [-684, -487, -304, -160]}}, "conductivity_over_relaxation_time_1e18_per_ohm_m_s": {"300 K": [0.039, 0.39, 3.6, 25], "600 K": [0.034, 0.34, 3.2, 22], "900 K": [0.028, 0.28, 2.6, 20]}, "conductivity_over_relaxation_time_by_axis_1e18_per_ohm_m_s": {"a": {"300 K": [0.041, 0.41, 3.8, 23], "600 K": [0.036, 0.36, 3.3, 20], "900 K": [0.028, 0.28, 2.6, 18]}, "c": {"300 K": [0.035, 0.34, 3.1, 28], "600 K": [0.031, 0.31, 2.9, 27], "900 K": [0.028, 0.28, 2.7, 25]}}, "fermi_level_above_the_conduction_band_bottom_eV": {"300 K": [-0.07, 0.0, 0.1, 0.3], "600 K": [-0.2, -0.08, 0.07, 0.27], "900 K": [-0.37, -0.19, 0.0, 0.24]}, "conductivity_mass_in_electron_masses": {"300 K": [0.73, 0.73, 0.79, 1.1], "600 K": [0.82, 0.83, 0.89, 1.3], "900 K": [1.0, 1.0, 1.1, 1.4]}, "seebeck_mass_in_electron_masses": {"300 K": [0.69, 0.7, 0.74, 2.4], "600 K": [0.85, 0.86, 0.99, 2.0], "900 K": [1.2, 1.2, 1.3, 1.8]}, "highest_power_factor_over_relaxation_time_1e10_W_per_m_K2_s": {"300 K": 12, "600 K": 27, "900 K": 39}, "doping_at_that_power_factor_per_cm3": {"300 K": 1e+21, "600 K": 1e+21, "900 K": 1e+21}, "seebeck_coefficient_at_that_power_factor_microvolt_per_K": {"300 K": -71, "600 K": -110, "900 K": -139}, "with_a_coefficient_of_at_least_100_microvolt_per_K": {"highest_power_factor_over_relaxation_time_1e10_W_per_m_K2_s": {"300 K": 3.4}, "doping_at_that_power_factor_per_cm3": {"300 K": 6e+19}, "seebeck_coefficient_at_that_power_factor_microvolt_per_K": {"300 K": -127}}, "gap_of_these_bands_eV": 2.76}, "ground_state": {"method": "r²SCAN", "program": "dft", "energy_above_hull_meV_per_atom": 114, "magnetic_order": "none"}, "notes_on_the_results": {"notes": ["The bands have a gap of 2.76 eV, against a gap of 2.96 eV without spin–orbit coupling.", "Within 0.3 eV of their bottom, the conduction bands have minima at Γ (one valley) and at L (3 valleys, 0.24 eV higher). Valleys with a barrier of under 15 meV between them count as one.", "The highest power factor is sought among the dopings of 10¹⁷ to 10²¹ per cm³ that give the coefficient the carriers' own sign, and leave the Fermi level within 0.5 eV of the gap. At 300, 600 and 900 K it is still rising at one of those limits. At 300 K its coefficient is under 100 μV/K in size, so the carriers' own conduction of heat would leave a poor thermoelectric."]}, "run_times": {"this_property": ["r²SCAN+SOC single point with band energies, 2 runs (15 atoms, 4×4×4 k-mesh): 10 s (bands at 33 k-points) and 14 s (bands at 62 k-points) on 16 vCPUs (AMD EPYC).", "BoltzTraP2, band interpolation and Boltzmann transport (15 atoms, 5 bands, 71 irreducible k-points): 3 s on 4 vCPUs (AMD EPYC).", "BoltzTraP2, band interpolation and search for valleys (15 atoms, 5 bands, 71 irreducible k-points): 2 s on 4 vCPUs (AMD EPYC).", "Together these used 6.7 vCPU-minutes."]}}